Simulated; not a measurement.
{"material": "amorphous Si₅₆B₂₉Al₁₅ oxynitride with 30% N", "nominal_atomic_percent": {"Al": 5.89, "B": 11.38, "N": 18.23, "O": 42.53, "Si": 21.98}, "how_its_cells_were_made": "The learned potential PET-MAD-S 1.6 cooled 6 melts of about 102 atoms (starting temperature 3900 to 4500 K) at 110 to 120 K/ps, with its pressure corrected to DFT's, to 45% of their starting temperature, and then to 300 K in a few ps. VASP, in r²SCAN+rVV10 without spin, then relaxed each glass's atoms and volume at 0 K. Springs kept the hot anions from pairing. So fast a quench leaves more disorder than a real glass has, and the composition may really crystallise or unmix.", "caution": "Some of these results are doubtful; see the notes after them.", "cell": "Number 5 of 6. One cell's values scatter about the glass's.", "atoms_in_the_cell": {"Al": 6, "B": 12, "N": 18, "O": 44, "Si": 22}, "structure": {"method": "A learned potential's quench, last relaxed in r²SCAN+rVV10 by our DFT code.", "cubic_cell_side_angstrom": 11.362, "positions_angstrom": {"Al": [[8.99, 1.47, 2.45], [2.93, 9.59, 3.64], [9.93, 11.28, 6.97], [5.62, 7.44, 7.59], [11.34, 2.19, 5.73], [0.22, 3.35, 2.34]], "B": [[3.54, 9.42, 10.47], [1.95, 6.79, 5.18], [9.44, 3.58, 0.62], [8.9, 0.89, 10.56], [9.45, 10.79, 0.37], [0.84, 1.1, 8.33], [5.14, 1.74, 4.12], [7.32, 4.9, 0.22], [7.25, 8.22, 9.54], [3.74, 7.61, 5.63], [7.83, 4.02, 2.47], [8.87, 3.54, 6.67]], "N": [[2.82, 6.75, 6.34], [2.94, 7.68, 4.3], [5.13, 7.34, 2.73], [2.67, 8.57, 10.86], [6.48, 5.94, 0.77], [8.02, 7.65, 10.42], [8.26, 1.84, 9.69], [0.82, 6.1, 4.83], [5.8, 2.64, 5.07], [9.75, 11.1, 10.37], [8.23, 4.18, 1.1], [8.46, 4.03, 7.97], [6.34, 8.74, 8.69], [6.79, 4.77, 3.21], [8.23, 2.91, 3.3], [8.31, 0.12, 3.54], [4.92, 8.24, 6.07], [1.5, 1.98, 2.39]], "O": [[6.61, 11.3, 9.28], [5.83, 0.91, 3.31], [5.68, 4.35, 7.19], [4.78, 10.55, 7.45], [0.42, 4.93, 1.74], [7.09, 6.5, 7.3], [0.15, 8.97, 10.08], [1.09, 3.53, 6.36], [1.73, 2.14, 8.48], [10.33, 9.96, 7.96], [4.34, 6.66, 8.48], [1.48, 10.48, 3.19], [6.47, 9.71, 2.96], [9.74, 2.74, 6.15], [8.32, 7.68, 1.78], [2.4, 3.9, 4.25], [3.94, 9.6, 2.22], [1.28, 1.33, 4.73], [9.83, 9.15, 3.56], [6.08, 8.68, 0.67], [6.16, 1.93, 7.72], [1.67, 7.14, 8.77], [4.15, 5.2, 2.65], [8.71, 0.67, 0.69], [6.29, 10.66, 5.36], [2.53, 4.72, 8.21], [10.36, 11.11, 5.32], [10.15, 2.73, 1.48], [3.8, 1.7, 4.0], [2.22, 6.87, 1.95], [9.75, 9.76, 1.12], [10.98, 7.48, 1.94], [0.77, 0.09, 9.24], [11.25, 3.49, 4.18], [10.64, 0.46, 2.92], [11.34, 1.11, 7.24], [3.67, 10.36, 5.01], [4.42, 10.28, 10.05], [7.33, 4.53, 10.25], [0.77, 6.65, 11.15], [9.79, 3.7, 10.65], [8.37, 0.54, 7.3], [3.67, 2.71, 6.85], [7.87, 4.24, 5.78]], "Si": [[5.28, 2.85, 6.72], [10.95, 10.29, 9.39], [4.92, 9.94, 5.92], [7.1, 3.54, 4.39], [5.71, 5.77, 2.33], [0.91, 0.58, 3.17], [9.72, 10.72, 3.92], [3.51, 6.74, 2.89], [8.5, 3.55, 9.63], [7.17, 4.95, 7.24], [0.75, 6.45, 1.39], [1.0, 4.51, 4.88], [6.74, 11.02, 3.83], [1.34, 7.84, 10.2], [5.53, 10.2, 8.84], [2.31, 3.31, 7.52], [2.39, 2.36, 3.8], [7.24, 7.51, 0.53], [5.37, 8.9, 2.12], [2.85, 6.33, 8.01], [9.71, 8.44, 2.09], [7.35, 1.06, 8.4]]}}, "density": {"method": "The volume that VASP's r²SCAN+rVV10 gave after the learned potential's quench.", "known_error": "It was 4% from the measured density (root mean square) in 45 oxide glasses and dense films.", "caution": "Some of these results are doubtful; see the notes after them.", "g_per_cm3": 2.11, "notes_on_the_results": {"caution": ["In this cell, 9% of the volume lies over 2.2 Å from any atom, where another cell of this glass has 1%. Such holes can put the density, the conductivity and the dielectric constants far under a dense film's."]}}, "thermal_conductivity": {"method": "Calculated by the harmonic theory of Allen and Feldman, in r²SCAN+rVV10 without spin, by our plane-wave PAW DFT code. That relaxed the cell's atoms again at its volume, to 0.003 eV/Å, and found its force constants by perturbation theory, at 500 eV and Γ. They were interpolated to 4×4×4 wavevectors, with the long-ranged forces of the Born charges. A mode's diffusivity sums its couplings to the others by the heat flux, and we gave that sum's delta function a Gaussian's standard deviation of 1.7 meV, which is four spacings of the lower half of the modes. The modes have Bose–Einstein statistics, and the structure is frozen at every temperature. Anharmonicity, the long free paths of sound waves, any electrons' heat and a film's interfaces are left out.", "known_error": "It usually reads low, and it failed its check on films. For about 55 bulk oxide glasses at room temperature, it gave a median 0.8 of the measured value, and 0.65 to 1.1 for eight in ten. About a quarter of those were measured as diffusivities, which we multiplied by our own heat capacities. For 19 oxide and nitride films the median was 0.8 too, but that range was 0.5 to 1.6, and it predicted the changes between one laboratory's films no better than assuming none. In–Zn and In–Ga–Zn oxides read 0.45 to 0.75, and no oxide of Hf or Zr could be checked. Other temperatures are nearly unchecked, and the cold values can be much lower still, as Si₃N₄'s was at 100 K.", "at_300_k_w_per_m_k": 0.776, "along_x_y_and_z_at_300_k_w_per_m_k": [0.801, 0.807, 0.721], "by_temperature_w_per_m_k": {"100 K": 0.357, "150 K": 0.513, "200 K": 0.628, "250 K": 0.712, "300 K": 0.776, "400 K": 0.864, "500 K": 0.919, "600 K": 0.955}}, "dielectric_response": {"method": "Perturbation theory in r²SCAN+rVV10 by our DFT code, on a shifted 2×2×2 mesh, with the ions' part from the harmonic modes at Γ. One soft mode can dominate that part in a cell.", "known_error": "These weren't themselves checked against measurements. In 356 oxide cells both constants were a median 2% above those of a method in VASP, whose static constant erred by about 25% against measured oxides. That one was 1.6 to 1.8 times too high for five of nine films with much La or Zr, and only 0.4 to 0.6 of the four highest measured constants, those of Nb₂O₅, SrTa₂O₆, LaLuO₃ and a bismuth borate.", "electronic_dielectric_constant": 2.39, "static_dielectric_constant": 4.24, "mean_born_charges_e": {"Al": 2.7, "B": 1.87, "N": -1.87, "O": -1.68, "Si": 3.13}}, "notes_on_the_results": {"caution": ["In this cell, as last relaxed in r²SCAN+rVV10 by our DFT code, boron has only two neighbours within 2 Å at 2 of 12 sites. The learned potential's fast quench often leaves such atoms, which a real glass needn't have. In r²SCAN+rVV10, cells with them typically have a harmonic mode at 1,800 to 2,100 cm⁻¹, which cells without them lack."]}, "run_times": ["r²SCAN+rVV10 relaxation, perturbation theory with a field and Allen–Feldman sums in our DFT code (102 atoms): 445 s on 16 vCPUs (AMD EPYC)."]}